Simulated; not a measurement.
{"formula": "TiSnO4", "space_group": "Cm", "property": "Mössbauer parameters", "of": {"nucleus": "119Sn"}, "method": {"name": "r²SCAN", "program": "dft", "known_error": "In our tests its isomer shifts missed 27 measured ones by 0.12 mm/s on average, and its splittings were typically a quarter off, and too large for tin(II)."}, "notes": ["The parameters are for atoms at rest. Velocities are for the γ ray of 23.87 keV. The splitting has the sign of eQVzz, for the excited level's tabulated quadrupole moment Q of −132 mb (Stone, IAEA, INDC(NDS)-0833, 2021). A site's number counts its element's sites in the structure's order.", "The isomer shift is against CaSnO₃ or SnO₂, from the density at the nucleus by a straight line that is fitted to the measured shifts of 27 sites. How well it ranks similar crystals hasn't been tested.", "Spin–orbit coupling is left out, which can move the gradients at and beside Sn. In our tests it moved some heavy elements' by next to nothing, and Bi's in Bi₂Se₃ by over half.", "Where the asymmetry is near 1, the signs and Vzz's axis say little.", "The remaining notes are on the crystal's structure and ground state.", "The gap in r²SCAN is typically 20 to 30% too narrow, by our tests."], "structure": {"cell": {"a": 9.078, "b": 6.603, "c": 7.346, "beta": 112.33}, "sites": [["Ti", "2a", 0, 0, 0], ["Ti", "2a", 0.02, 0, 0.5073], ["Ti", "2a", 0.3414, 0, 0.8175], ["Sn", "2a", 0.343, 0, 0.317], ["Sn", "2a", 0.6761, 0, 0.1499], ["Sn", "2a", 0.6811, 0, 0.6532], ["O", "2a", 0.1153, 0, 0.7772], ["O", "2a", 0.2446, 0, 0.5303], ["O", "2a", 0.4383, 0, 0.1052], ["O", "2a", 0.5667, 0, 0.8463], ["O", "2a", 0.7909, 0, 0.4534], ["O", "2a", 0.9136, 0, 0.1893], ["O", "4b", 0.0144, 0.297, 0.4802], ["O", "4b", 0.1692, 0.1922, 0.1442], ["O", "4b", 0.351, 0.3019, 0.829]], "relaxed_in": "r²SCAN", "starting_structure": "a calculated one from the Materials Project"}, "values": {"sites": {"Sn1": {"isomer_shift_mm_per_s": 0.04, "quadrupole_splitting_mm_per_s": 0.42, "Vzz_1e21_V_per_m2": -4.87, "asymmetry": 0.56, "Vzz_axis": "at 38° to its shortest bond (to O)"}, "Sn2": {"isomer_shift_mm_per_s": 0.04, "quadrupole_splitting_mm_per_s": -0.51, "Vzz_1e21_V_per_m2": 6.14, "asymmetry": 0.1, "Vzz_axis": "at 90° to its shortest bond (to O)"}, "Sn3": {"isomer_shift_mm_per_s": 0.08, "quadrupole_splitting_mm_per_s": -0.36, "Vzz_1e21_V_per_m2": 3.87, "asymmetry": 0.92, "Vzz_axis": "along b"}}, "mean_isomer_shift_mm_per_s": 0.05}, "ground_state": {"method": "r²SCAN", "program": "dft", "energy_above_hull_meV_per_atom": 34, "magnetic_order": "none"}, "notes_on_the_results": {"notes": ["By Löwdin's projections, Sn1's valence shell holds 0.80 s and 1.44 p electrons, of which the p orbital along the axis of Vzz holds 0.48 electrons, and the two across it 0.48 each on average; Sn2's valence shell holds 0.80 s and 1.44 p electrons, of which the p orbital along the axis of Vzz holds 0.46 electrons, and the two across it 0.49 each on average; Sn3's valence shell holds 0.81 s and 1.45 p electrons, of which the p orbital along the axis of Vzz holds 0.47 electrons, and the two across it 0.49 each on average. These counts move charge from anions to cations, so they compare only between sites with like neighbours, and to about 0.03 electron. In our tests an imbalance of under 0.2 electron followed the gradient poorly. In a few test crystals an s electron was worth about +3.6 mm/s of shift, and a p electron −0.4.", "The remaining notes are on the crystal's structure and ground state.", "Another structure of this formula, one from the Materials Project in space group Cmmm, lies 9 meV per atom below the crystal."]}, "run_times": {"this_property": ["r²SCAN single point with electric field gradients (18 atoms, 192 k-points): 11 s on 16 vCPUs (AMD EPYC).", "r²SCAN single point (18 atoms, 192 k-points): 14 s on 16 vCPUs (AMD EPYC).", "Together these used 6.7 vCPU-minutes."]}}